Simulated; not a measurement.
{"series": "Ions by the loss of CF3 from M(CF3)Cl, in the gas", "what_changes": "the central atom, M", "about": "These values are gathered from the members' own records, and the series may have further members that aren't given here. A pair of members is compared in the methods that have both. The methods disagree on it if two put it in opposite orders, each by more than any stated margin, and it's otherwise too close to tell if one is within that margin. Signs are counted likewise. A percentage is null where the mean size is within the margin. Agreement between methods doesn't show that they're right.", "quantities": [{"quantity": "the threshold at 0 K of dissociative attachment, with the electron on what is lost, in eV", "methods_and_checks": ["A threshold is the least energy that an electron has to bring for the parts at rest, with no barrier or resonance calculated, and a negative one means that the step gives out energy. Single points in PySCF, in a triple-zeta basis with diffuse functions (quadruple zeta for CCSD(T)), on ωB97X-D3(BJ) structures, with a shared spin–orbit shift and, unless the value is vertical, zero-point energy. A member may never have been made. Each ion has the lowest form that any start reached. Other isomers weren't searched for, and may lie lower. Thresholds of attachment aren't checked against measurements."], "members": [{"member": "e⁻ + Mg(CF3)Cl → MgCl + CF3⁻", "ωB97M-V": 1.07, "PBE0-D3(BJ)": 1.05, "r²SCAN-D4": 0.98, "B2GP-PLYP-D3(BJ)": 1.03, "CCSD(T)": 1.07}, {"member": "e⁻ + Al(CF3)Cl → AlCl + CF3⁻", "ωB97M-V": -0.65, "PBE0-D3(BJ)": -0.21, "r²SCAN-D4": -0.1, "B2GP-PLYP-D3(BJ)": -0.41, "CCSD(T)": -0.51}, {"member": "e⁻ + Si(CF3)Cl → SiCl + CF3⁻", "ωB97M-V": 1.21, "PBE0-D3(BJ)": 1.24, "r²SCAN-D4": 1.17, "B2GP-PLYP-D3(BJ)": 1.18, "CCSD(T)": 1.18}, {"member": "e⁻ + Se(CF3)Cl → SeCl + CF3⁻", "ωB97M-V": 0.7, "PBE0-D3(BJ)": 0.91, "r²SCAN-D4": 0.86, "B2GP-PLYP-D3(BJ)": 0.76, "CCSD(T)": 0.76}, {"member": "e⁻ + Te(CF3)Cl → TeCl + CF3⁻", "ωB97M-V": 0.26, "PBE0-D3(BJ)": 0.48, "r²SCAN-D4": 0.42, "B2GP-PLYP-D3(BJ)": 0.33, "CCSD(T)": 0.31}], "agreement": {"margin": 0.05, "all methods": {"on_each_member's_sign": {"agree": 5, "disagree": 0}, "on_each_pair's_order": {"agree": 10, "disagree": 0}}, "PBE0-D3(BJ) against ωB97M-V": {"on_each_member's_sign": {"agree": 5, "disagree": 0}, "on_each_pair's_order": {"agree": 10, "disagree": 0}, "mean_difference": 0.176, "mean_absolute_difference_as_percent_of_the_mean_size": 23.7, "mean_absolute_difference_in_changes_between_members_as_percent_of_their_mean_size": 24.5}, "r²SCAN-D4 against ωB97M-V": {"on_each_member's_sign": {"agree": 5, "disagree": 0}, "on_each_pair's_order": {"agree": 10, "disagree": 0}, "mean_difference": 0.148, "mean_absolute_difference_as_percent_of_the_mean_size": 25.7, "mean_absolute_difference_in_changes_between_members_as_percent_of_their_mean_size": 32.7}, "B2GP-PLYP-D3(BJ) against ωB97M-V": {"on_each_member's_sign": {"agree": 5, "disagree": 0}, "on_each_pair's_order": {"agree": 10, "disagree": 0}, "mean_difference": 0.06, "mean_absolute_difference_as_percent_of_the_mean_size": 11.3, "mean_absolute_difference_in_changes_between_members_as_percent_of_their_mean_size": 14.6}, "CCSD(T) against ωB97M-V": {"on_each_member's_sign": {"agree": 5, "disagree": 0}, "on_each_pair's_order": {"agree": 10, "disagree": 0}, "mean_difference": 0.044, "mean_absolute_difference_as_percent_of_the_mean_size": 7.2, "mean_absolute_difference_in_changes_between_members_as_percent_of_their_mean_size": 8.8}}}, {"quantity": "the threshold at 0 K of dissociative ionisation, in eV", "methods_and_checks": ["A threshold is the least energy that an electron has to bring for the parts at rest, with no barrier or resonance calculated, and a negative one means that the step gives out energy. Single points in PySCF, in a triple-zeta basis with diffuse functions (quadruple zeta for CCSD(T)), on ωB97X-D3(BJ) structures, with a shared spin–orbit shift and, unless the value is vertical, zero-point energy. A member may never have been made. Each ion has the lowest form that any start reached. Other isomers weren't searched for, and may lie lower. The check that follows covers only the members that are marked as within it. On 16 measured thresholds of dissociative ionisation (of halomethanes, three hydrides and three carbonyls), ωB97M-V is off by a mean of 0.25 eV (2.1%), which passes the limit of 3% that was set beforehand, as do its trends."], "members": [{"member": "e⁻ + Mg(CF3)Cl → MgCl⁺ + CF3 + 2 e⁻", "ωB97M-V": 10.54, "PBE0-D3(BJ)": 10.37, "r²SCAN-D4": 10.27, "B2GP-PLYP-D3(BJ)": 10.45, "CCSD(T)": 10.53}, {"member": "e⁻ + Al(CF3)Cl → AlCl⁺ + CF3 + 2 e⁻", "ωB97M-V": 10.47, "PBE0-D3(BJ)": 10.42, "r²SCAN-D4": 10.38, "B2GP-PLYP-D3(BJ)": 10.38, "CCSD(T)": 10.5}, {"member": "e⁻ + Si(CF3)Cl → SiCl⁺ + CF3 + 2 e⁻", "ωB97M-V": 10.17, "PBE0-D3(BJ)": 10.18, "r²SCAN-D4": 10.16, "B2GP-PLYP-D3(BJ)": 10.11, "CCSD(T)": 10.24}, {"member": "e⁻ + Se(CF3)Cl → SeCl⁺ + CF3 + 2 e⁻", "ωB97M-V": 11.87, "PBE0-D3(BJ)": 11.69, "r²SCAN-D4": 11.61, "B2GP-PLYP-D3(BJ)": 11.69, "CCSD(T)": 11.86}, {"member": "e⁻ + Te(CF3)Cl → TeCl⁺ + CF3 + 2 e⁻", "ωB97M-V": 10.98, "PBE0-D3(BJ)": 10.81, "r²SCAN-D4": 10.71, "B2GP-PLYP-D3(BJ)": 10.8, "CCSD(T)": 10.92}], "agreement": {"margin": 0.05, "all methods": {"on_each_member's_sign": {"agree": 5, "disagree": 0}, "on_each_pair's_order": {"agree": 9, "disagree": 1}}, "PBE0-D3(BJ) against ωB97M-V": {"on_each_member's_sign": {"agree": 5, "disagree": 0}, "on_each_pair's_order": {"agree": 9, "disagree": 0, "too_close_to_tell": 1}, "mean_difference": -0.112, "mean_absolute_difference_as_percent_of_the_mean_size": 1.1, "mean_absolute_difference_in_changes_between_members_as_percent_of_their_mean_size": 12.8}, "r²SCAN-D4 against ωB97M-V": {"on_each_member's_sign": {"agree": 5, "disagree": 0}, "on_each_pair's_order": {"agree": 9, "disagree": 1}, "mean_difference": -0.18, "mean_absolute_difference_as_percent_of_the_mean_size": 1.7, "mean_absolute_difference_in_changes_between_members_as_percent_of_their_mean_size": 17.9}, "B2GP-PLYP-D3(BJ) against ωB97M-V": {"on_each_member's_sign": {"agree": 5, "disagree": 0}, "on_each_pair's_order": {"agree": 10, "disagree": 0}, "mean_difference": -0.12, "mean_absolute_difference_as_percent_of_the_mean_size": 1.1, "mean_absolute_difference_in_changes_between_members_as_percent_of_their_mean_size": 8.4}, "CCSD(T) against ωB97M-V": {"on_each_member's_sign": {"agree": 5, "disagree": 0}, "on_each_pair's_order": {"agree": 9, "disagree": 0, "too_close_to_tell": 1}, "mean_difference": 0.004, "mean_absolute_difference_as_percent_of_the_mean_size": 0.3, "mean_absolute_difference_in_changes_between_members_as_percent_of_their_mean_size": 7.7}}}, {"quantity": "the threshold at 0 K of dissociative attachment, with the electron on what remains, in eV", "methods_and_checks": ["A threshold is the least energy that an electron has to bring for the parts at rest, with no barrier or resonance calculated, and a negative one means that the step gives out energy. Single points in PySCF, in a triple-zeta basis with diffuse functions (quadruple zeta for CCSD(T)), on ωB97X-D3(BJ) structures, with a shared spin–orbit shift and, unless the value is vertical, zero-point energy. A member may never have been made. Each ion has the lowest form that any start reached. Other isomers weren't searched for, and may lie lower. Thresholds of attachment aren't checked against measurements."], "members": [{"member": "e⁻ + Mg(CF3)Cl → MgCl⁻ + CF3", "ωB97M-V": 1.29, "PBE0-D3(BJ)": 1.04, "r²SCAN-D4": 1.1, "B2GP-PLYP-D3(BJ)": 1.21, "CCSD(T)": 1.25}, {"member": "e⁻ + Al(CF3)Cl → AlCl⁻ + CF3", "ωB97M-V": 1.17, "PBE0-D3(BJ)": 1.02, "r²SCAN-D4": 1.08, "B2GP-PLYP-D3(BJ)": 1.16, "CCSD(T)": 1.11}, {"member": "e⁻ + Si(CF3)Cl → SiCl⁻ + CF3", "ωB97M-V": 1.93, "PBE0-D3(BJ)": 1.44, "r²SCAN-D4": 1.31, "B2GP-PLYP-D3(BJ)": 1.67, "CCSD(T)": 1.72}, {"member": "e⁻ + Se(CF3)Cl → SeCl⁻ + CF3", "ωB97M-V": 0.15, "PBE0-D3(BJ)": 0.07, "r²SCAN-D4": 0.03, "B2GP-PLYP-D3(BJ)": 0.04, "CCSD(T)": 0.09}, {"member": "e⁻ + Te(CF3)Cl → TeCl⁻ + CF3", "ωB97M-V": -0.21, "PBE0-D3(BJ)": -0.28, "r²SCAN-D4": -0.31, "B2GP-PLYP-D3(BJ)": -0.28, "CCSD(T)": -0.25}], "agreement": {"margin": 0.05, "all methods": {"on_each_member's_sign": {"agree": 4, "disagree": 0, "too_close_to_tell": 1}, "on_each_pair's_order": {"agree": 9, "disagree": 0, "too_close_to_tell": 1}}, "PBE0-D3(BJ) against ωB97M-V": {"on_each_member's_sign": {"agree": 5, "disagree": 0}, "on_each_pair's_order": {"agree": 9, "disagree": 0, "too_close_to_tell": 1}, "mean_difference": -0.208, "mean_absolute_difference_as_percent_of_the_mean_size": 21.9, "mean_absolute_difference_in_changes_between_members_as_percent_of_their_mean_size": 18.6}, "r²SCAN-D4 against ωB97M-V": {"on_each_member's_sign": {"agree": 4, "disagree": 0, "too_close_to_tell": 1}, "on_each_pair's_order": {"agree": 9, "disagree": 0, "too_close_to_tell": 1}, "mean_difference": -0.224, "mean_absolute_difference_as_percent_of_the_mean_size": 23.6, "mean_absolute_difference_in_changes_between_members_as_percent_of_their_mean_size": 21.2}, "B2GP-PLYP-D3(BJ) against ωB97M-V": {"on_each_member's_sign": {"agree": 4, "disagree": 0, "too_close_to_tell": 1}, "on_each_pair's_order": {"agree": 9, "disagree": 0, "too_close_to_tell": 1}, "mean_difference": -0.106, "mean_absolute_difference_as_percent_of_the_mean_size": 11.2, "mean_absolute_difference_in_changes_between_members_as_percent_of_their_mean_size": 10.0}, "CCSD(T) against ωB97M-V": {"on_each_member's_sign": {"agree": 5, "disagree": 0}, "on_each_pair's_order": {"agree": 10, "disagree": 0}, "mean_difference": -0.082, "mean_absolute_difference_as_percent_of_the_mean_size": 8.6, "mean_absolute_difference_in_changes_between_members_as_percent_of_their_mean_size": 6.6}}}]}